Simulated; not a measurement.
{"material": "amorphous Al₀.₆Ge₀.₄O₁.₇ on 4H-SiC", "family": "amorphous insulators on GaN and silicon carbide", "design": {"channel": "4H-SiC", "host": "Al", "guest": "Ge", "share": 0.4, "nitrogen": 0}, "what": "one periodic stack of amorphous Al₀.₆Ge₀.₄O₁.₇ and 4H-SiC(0001), with two interfaces", "formula": "Al24C120Ge16H24O80Si120", "method": "Quenched from the melt with the learned potential PET-MAD, and partly relaxed in r²SCAN with the channel's inner planes held. The barriers use this stack's line-up, HSE06 edges for the channel, and dielectric-dependent PBE0 edges for the vibrating glass. The channel is two mirrored halves, whose backs are capped with hydrogen and face each other across a gap.", "check_against_measurements": {"summary": "Barriers for holes were compared with 18 photoemission values from three groups, mostly of simple oxides on GaN. A change of insulator within one group's values was 0.63 eV off, against 1.03 eV for predicting no change, but among the metal oxides alone it was hardly better than predicting no change. Barriers for electrons failed the same check (1.6 eV off, no better than no change), and oxynitrides, the interface's own dipole and the other properties are unchecked.", "properties": {"barrier for holes": {"bar": "missed, with an error in a change of 0.63 eV, where 0.5 was allowed and predicting no change gives 1.03", "least_change_taken_as_resolved": "0.65 eV"}}, "failed": {"barrier for electrons": "an error in a change of 1.63 eV, against a bar of 0.50 and 1.60 for predicting no change"}}, "known_limit": "Against 12 measured cases on GaN and SiC, ten of this method's conduction edges were within about 0.8 eV, as often high as low. MgO's was about 3 eV too low, and that of an oxide of Al and Ti 1.5 eV too high. So a change in the barrier for electrons between insulators was no better than predicting none.", "caveats": ["By our own rule, a cell is partly crystallised if its cations' strongest Bragg peak is over half a perfect crystal's. Glassy ones have 0.15 to 0.4 of it, and some lie between.", "The hybrid's gaps of these glasses can miss those of real films by about 2 eV either way. Silica's is 9.9 eV against a measured 8.9 (Afanas'ev and Stesmans, 2000), and MgO's barriers on GaN are 2.3 eV for holes and 0.1 for electrons, against a measured 1.2 and 2.8 (Supardan and colleagues, 2019)."], "against_photoemission": "This very pair wasn't compared. In the check's Al₂O₃ on 4H-SiC, the insulator's conduction edge over the channel's valence edge is 0.82 eV below one group's measured value, and the barrier for holes is 0.71 eV above one group's measured value. This design may miss by another amount.", "quench_ps": 13.8, "partly_crystallised": false, "strongest_bragg_peak_of_the_cations": 0.296, "barriers_ev": {"electrons": 0.831, "holes": 2.805}, "r2scan_gap_at_one_k_point_ev": 2.253, "largest_force_left_ev_angstrom": 0.087, "structure_from_learned_potential": {"lattice_angstrom": [[9.228, 5.328, 0.0], [-9.228, 5.328, 0.0], [0.0, 0.0, 44.586]], "sites_fractional": [["Si", 0.0054, 0.5115, 0.6163], ["Si", 0.1708, 0.8361, 0.6128], ["Si", 0.001, 0.9996, 0.6137], ["Si", 0.1681, 0.3332, 0.6135], ["Si", 0.3368, 0.6701, 0.6148], ["Si", 0.3374, 0.1673, 0.614], ["Si", 0.4967, 0.4966, 0.615], ["Si", 0.6693, 0.8358, 0.614], ["Si", 0.5057, 0.0065, 0.6156], ["Si", 0.6658, 0.3356, 0.6156], ["Si", 0.8307, 0.6672, 0.6138], ["Si", 0.8351, 0.1663, 0.6149], ["C", 0.1704, 0.6691, 0.6], ["C", 0.3382, 0.0026, 0.6005], ["C", 0.1686, 0.1656, 0.6001], ["C", 0.3337, 0.5017, 0.6006], ["C", 0.5026, 0.8378, 0.6012], ["C", 0.5014, 0.3342, 0.5998], ["C", 0.664, 0.6659, 0.6008], ["C", 0.8359, 0.0019, 0.5996], ["C", 0.6708, 0.1711, 0.6012], ["C", 0.8342, 0.5016, 0.6017], ["C", 0.9996, 0.8326, 0.6004], ["C", 0.0008, 0.3381, 0.6026], ["Si", 0.1672, 0.6665, 0.558], ["Si", 0.3347, 0.0007, 0.5581], ["Si", 0.1671, 0.1663, 0.558], ["Si", 0.3335, 0.5003, 0.5582], ["Si", 0.5002, 0.8344, 0.5585], ["Si", 0.5003, 0.3335, 0.558], ["Si", 0.6658, 0.6662, 0.5582], ["Si", 0.8337, 0.0004, 0.5578], ["Si", 0.6673, 0.1675, 0.5585], ["Si", 0.8333, 0.4999, 0.5586], ["Si", 0.9995, 0.8331, 0.5579], ["Si", 0.9998, 0.3345, 0.5589], ["C", 0.1667, 0.5, 0.5442], ["C", 0.3333, 0.8333, 0.5442], ["C", 0.1667, 1.0, 0.5442], ["C", 0.3333, 0.3333, 0.5442], ["C", 0.5, 0.6667, 0.5442], ["C", 0.5, 0.1667, 0.5442], ["C", 0.6667, 0.5, 0.5442], ["C", 0.8333, 0.8333, 0.5442], ["C", 0.6667, 1.0, 0.5442], ["C", 0.8333, 0.3333, 0.5442], ["C", 0.0, 0.6667, 0.5442], ["C", 0.0, 0.1667, 0.5442], ["Si", 0.1667, 0.5, 0.5017], ["Si", 0.3333, 0.8333, 0.5017], ["Si", 0.1667, 1.0, 0.5017], ["Si", 0.3333, 0.3333, 0.5017], ["Si", 0.5, 0.6667, 0.5017], ["Si", 0.5, 0.1667, 0.5017], ["Si", 0.6667, 0.5, 0.5017], ["Si", 0.8333, 0.8333, 0.5017], ["Si", 0.6667, 1.0, 0.5017], ["Si", 0.8333, 0.3333, 0.5017], ["Si", 0.0, 0.6667, 0.5017], ["Si", 0.0, 0.1667, 0.5017], ["C", 0.1667, 0.6667, 0.4876], ["C", 0.3333, 0.0, 0.4876], ["C", 0.1667, 0.1667, 0.4876], ["C", 0.3333, 0.5, 0.4876], ["C", 0.5, 0.8333, 0.4876], ["C", 0.5, 0.3333, 0.4876], ["C", 0.6667, 0.6667, 0.4876], ["C", 0.8333, 0.0, 0.4876], ["C", 0.6667, 0.1667, 0.4876], ["C", 0.8333, 0.5, 0.4876], ["C", 0.0, 0.8333, 0.4876], ["C", 0.0, 0.3333, 0.4876], ["Si", 0.1667, 0.6667, 0.4452], ["Si", 0.3333, 0.0, 0.4452], ["Si", 0.1667, 0.1667, 0.4452], ["Si", 0.3333, 0.5, 0.4452], ["Si", 0.5, 0.8333, 0.4452], ["Si", 0.5, 0.3333, 0.4452], ["Si", 0.6667, 0.6667, 0.4452], ["Si", 0.8333, 0.0, 0.4452], ["Si", 0.6667, 0.1667, 0.4452], ["Si", 0.8333, 0.5, 0.4452], ["Si", 0.0, 0.8333, 0.4452], ["Si", 0.0, 0.3333, 0.4452], ["C", 1.0, 0.5, 0.4312], ["C", 0.1667, 0.8333, 0.4312], ["C", 0.0, 0.0, 0.4312], ["C", 0.1667, 0.3333, 0.4312], ["C", 0.3333, 0.6667, 0.4312], ["C", 0.3333, 0.1667, 0.4312], ["C", 0.5, 0.5, 0.4312], ["C", 0.6667, 0.8333, 0.4312], ["C", 0.5, 1.0, 0.4312], ["C", 0.6667, 0.3333, 0.4312], ["C", 0.8333, 0.6667, 0.4312], ["C", 0.8333, 0.1667, 0.4312], ["Si", 1.0, 0.5, 0.3888], ["Si", 0.1667, 0.8333, 0.3888], ["Si", 0.0, 0.0, 0.3888], ["Si", 0.1667, 0.3333, 0.3888], ["Si", 0.3333, 0.6667, 0.3888], ["Si", 0.3333, 0.1667, 0.3888], ["Si", 0.5, 0.5, 0.3888], ["Si", 0.6667, 0.8333, 0.3888], ["Si", 0.5, 1.0, 0.3888], ["Si", 0.6667, 0.3333, 0.3888], ["Si", 0.8333, 0.6667, 0.3888], ["Si", 0.8333, 0.1667, 0.3888], ["C", 0.1667, 0.6667, 0.3746], ["C", 0.3333, 0.0, 0.3746], ["C", 0.1667, 0.1667, 0.3746], ["C", 0.3333, 0.5, 0.3746], ["C", 0.5, 0.8333, 0.3746], ["C", 0.5, 0.3333, 0.3746], ["C", 0.6667, 0.6667, 0.3746], ["C", 0.8333, 0.0, 0.3746], ["C", 0.6667, 0.1667, 0.3746], ["C", 0.8333, 0.5, 0.3746], ["C", 0.0, 0.8333, 0.3746], ["C", 0.0, 0.3333, 0.3746], ["H", 0.1667, 0.6667, 0.3506], ["H", 0.3333, 0.0, 0.3506], ["H", 0.1667, 0.1667, 0.3506], ["H", 0.3333, 0.5, 0.3506], ["H", 0.5, 0.8333, 0.3506], ["H", 0.5, 0.3333, 0.3506], ["H", 0.6667, 0.6667, 0.3506], ["H", 0.8333, 0.0, 0.3506], ["H", 0.6667, 0.1667, 0.3506], ["H", 0.8333, 0.5, 0.3506], ["H", 0.0, 0.8333, 0.3506], ["H", 0.0, 0.3333, 0.3506], ["Si", 0.0022, 0.5019, 0.9995], ["Si", 0.1633, 0.8341, 0.9964], ["Si", 0.9953, 0.0015, 0.0009], ["Si", 0.1669, 0.3365, 0.9996], ["Si", 0.3333, 0.6665, 0.0008], ["Si", 0.3305, 0.1651, 0.9993], ["Si", 0.5013, 0.497, 0.9993], ["Si", 0.6676, 0.8358, 0.0005], ["Si", 0.5036, 0.0013, 0.9981], ["Si", 0.6614, 0.3313, 0.0018], ["Si", 0.83, 0.6694, 0.9986], ["Si", 0.8329, 0.1753, 0.9996], ["C", 0.1664, 0.6708, 0.0133], ["C", 0.3327, 0.9973, 0.0119], ["C", 0.1643, 0.1677, 0.0135], ["C", 0.335, 0.5003, 0.014], ["C", 0.5002, 0.8347, 0.0133], ["C", 0.4957, 0.3306, 0.015], ["C", 0.6655, 0.6679, 0.014], ["C", 0.8317, 0.0045, 0.014], ["C", 0.6639, 0.1663, 0.0148], ["C", 0.8328, 0.502, 0.0125], ["C", 0.9992, 0.8343, 0.0132], ["C", 0.0014, 0.3367, 0.0144], ["Si", 0.1665, 0.6681, 0.056], ["Si", 0.3332, 0.999, 0.0554], ["Si", 0.1663, 0.1672, 0.0562], ["Si", 0.3337, 0.4998, 0.0563], ["Si", 0.5001, 0.8338, 0.0562], ["Si", 0.4987, 0.3325, 0.0567], ["Si", 0.6665, 0.6668, 0.0563], ["Si", 0.8332, 0.001, 0.0564], ["Si", 0.6657, 0.1661, 0.0566], ["Si", 0.8336, 0.5008, 0.0559], ["Si", 0.0002, 0.8332, 0.0559], ["Si", 0.0003, 0.334, 0.0564], ["C", 0.1667, 0.5, 0.0705], ["C", 0.3333, 0.8333, 0.0705], ["C", 0.1667, 1.0, 0.0705], ["C", 0.3333, 0.3333, 0.0705], ["C", 0.5, 0.6667, 0.0705], ["C", 0.5, 0.1667, 0.0705], ["C", 0.6667, 0.5, 0.0705], ["C", 0.8333, 0.8333, 0.0705], ["C", 0.6667, 1.0, 0.0705], ["C", 0.8333, 0.3333, 0.0705], ["C", 0.0, 0.6667, 0.0705], ["C", 0.0, 0.1667, 0.0705], ["Si", 0.1667, 0.5, 0.1129], ["Si", 0.3333, 0.8333, 0.1129], ["Si", 0.1667, 1.0, 0.1129], ["Si", 0.3333, 0.3333, 0.1129], ["Si", 0.5, 0.6667, 0.1129], ["Si", 0.5, 0.1667, 0.1129], ["Si", 0.6667, 0.5, 0.1129], ["Si", 0.8333, 0.8333, 0.1129], ["Si", 0.6667, 1.0, 0.1129], ["Si", 0.8333, 0.3333, 0.1129], ["Si", 0.0, 0.6667, 0.1129], ["Si", 0.0, 0.1667, 0.1129], ["C", 0.1667, 0.6667, 0.1271], ["C", 0.3333, 0.0, 0.1271], ["C", 0.1667, 0.1667, 0.1271], ["C", 0.3333, 0.5, 0.1271], ["C", 0.5, 0.8333, 0.1271], ["C", 0.5, 0.3333, 0.1271], ["C", 0.6667, 0.6667, 0.1271], ["C", 0.8333, 0.0, 0.1271], ["C", 0.6667, 0.1667, 0.1271], ["C", 0.8333, 0.5, 0.1271], ["C", 0.0, 0.8333, 0.1271], ["C", 0.0, 0.3333, 0.1271], ["Si", 0.1667, 0.6667, 0.1694], ["Si", 0.3333, 0.0, 0.1694], ["Si", 0.1667, 0.1667, 0.1694], ["Si", 0.3333, 0.5, 0.1694], ["Si", 0.5, 0.8333, 0.1694], ["Si", 0.5, 0.3333, 0.1694], ["Si", 0.6667, 0.6667, 0.1694], ["Si", 0.8333, 0.0, 0.1694], ["Si", 0.6667, 0.1667, 0.1694], ["Si", 0.8333, 0.5, 0.1694], ["Si", 0.0, 0.8333, 0.1694], ["Si", 0.0, 0.3333, 0.1694], ["C", 1.0, 0.5, 0.1834], ["C", 0.1667, 0.8333, 0.1834], ["C", 0.0, 0.0, 0.1834], ["C", 0.1667, 0.3333, 0.1834], ["C", 0.3333, 0.6667, 0.1834], ["C", 0.3333, 0.1667, 0.1834], ["C", 0.5, 0.5, 0.1834], ["C", 0.6667, 0.8333, 0.1834], ["C", 0.5, 1.0, 0.1834], ["C", 0.6667, 0.3333, 0.1834], ["C", 0.8333, 0.6667, 0.1834], ["C", 0.8333, 0.1667, 0.1834], ["Si", 1.0, 0.5, 0.2259], ["Si", 0.1667, 0.8333, 0.2259], ["Si", 0.0, 0.0, 0.2259], ["Si", 0.1667, 0.3333, 0.2259], ["Si", 0.3333, 0.6667, 0.2259], ["Si", 0.3333, 0.1667, 0.2259], ["Si", 0.5, 0.5, 0.2259], ["Si", 0.6667, 0.8333, 0.2259], ["Si", 0.5, 1.0, 0.2259], ["Si", 0.6667, 0.3333, 0.2259], ["Si", 0.8333, 0.6667, 0.2259], ["Si", 0.8333, 0.1667, 0.2259], ["C", 0.1667, 0.6667, 0.24], ["C", 0.3333, 0.0, 0.24], ["C", 0.1667, 0.1667, 0.24], ["C", 0.3333, 0.5, 0.24], ["C", 0.5, 0.8333, 0.24], ["C", 0.5, 0.3333, 0.24], ["C", 0.6667, 0.6667, 0.24], ["C", 0.8333, 0.0, 0.24], ["C", 0.6667, 0.1667, 0.24], ["C", 0.8333, 0.5, 0.24], ["C", 0.0, 0.8333, 0.24], ["C", 0.0, 0.3333, 0.24], ["H", 0.1667, 0.6667, 0.264], ["H", 0.3333, 0.0, 0.264], ["H", 0.1667, 0.1667, 0.264], ["H", 0.3333, 0.5, 0.264], ["H", 0.5, 0.8333, 0.264], ["H", 0.5, 0.3333, 0.264], ["H", 0.6667, 0.6667, 0.264], ["H", 0.8333, 0.0, 0.264], ["H", 0.6667, 0.1667, 0.264], ["H", 0.8333, 0.5, 0.264], ["H", 0.0, 0.8333, 0.264], ["H", 0.0, 0.3333, 0.264], ["O", 0.1791, 0.8425, 0.6489], ["Ge", 0.9222, 0.8951, 0.8203], ["O", 0.177, 0.1273, 0.9111], ["O", 0.9235, 0.7744, 0.7937], ["O", 0.5295, 0.2211, 0.7545], ["O", 0.1764, 0.7827, 0.8909], ["O", 0.4641, 0.3526, 0.8467], ["O", 0.0037, 0.801, 0.6947], ["O", 0.4291, 0.5946, 0.7037], ["O", 0.1854, 0.5388, 0.9094], ["O", 0.5744, 0.5029, 0.7456], ["O", 0.6923, 0.0647, 0.9153], ["O", 0.2326, 0.0641, 0.859], ["Al", 0.5931, 0.9005, 0.9347], ["O", 0.7597, 0.8868, 0.813], ["Ge", 0.5335, 0.9792, 0.835], ["O", 0.7277, 0.1144, 0.7648], ["O", 0.5289, 0.0318, 0.6525], ["Al", 0.1281, 0.4352, 0.8251], ["O", 0.6541, 0.6148, 0.8458], ["O", 0.3695, 0.8635, 0.8556], ["Ge", 0.5591, 0.6659, 0.8994], ["O", 0.9299, 0.3919, 0.7516], ["O", 0.6525, 0.3382, 0.6526], ["Al", 0.9998, 0.1589, 0.6745], ["Ge", 0.667, 0.4613, 0.8389], ["Al", 0.6983, 0.4967, 0.6788], ["O", 0.1745, 0.221, 0.6964], ["O", 0.8203, 0.6641, 0.6513], ["O", 0.803, 0.4501, 0.8566], ["O", 0.6229, 0.7811, 0.7545], ["Al", 0.1147, 0.5513, 0.7575], ["Al", 0.2848, 0.7238, 0.8187], ["O", 0.2014, 0.4871, 0.7345], ["Al", 0.5816, 0.084, 0.7416], ["O", 0.9741, 0.2756, 0.7023], ["O", 0.2456, 0.3663, 0.8345], ["Ge", 0.4642, 0.3242, 0.736], ["O", 0.177, 0.9746, 0.7583], ["Al", 0.8463, 0.3348, 0.7124], ["O", 0.3112, 0.1491, 0.9634], ["Ge", 0.4503, 0.5157, 0.8386], ["O", 0.8252, 0.1976, 0.9641], ["Al", 0.0923, 0.8153, 0.7828], ["O", 0.829, 0.4788, 0.6996], ["O", 0.6786, 0.8456, 0.6504], ["Ge", 0.9011, 0.2381, 0.7754], ["Al", 0.8347, 0.8325, 0.9417], ["O", 0.69, 0.0516, 0.8535], ["Ge", 0.1349, 0.3065, 0.7269], ["O", 0.9919, 0.8667, 0.9168], ["Al", 0.5168, 0.2384, 0.7951], ["O", 0.3285, 0.6594, 0.9642], ["O", 0.6813, 0.8471, 0.9633], ["Al", 0.5981, 0.7677, 0.7941], ["O", 0.7099, 0.6705, 0.6981], ["O", 0.6636, 0.1719, 0.7055], ["O", 0.939, 0.0669, 0.873], ["O", 0.3528, 0.042, 0.7048], ["Al", 0.0534, 0.7372, 0.9215], ["O", 0.0249, 0.5119, 0.9628], ["O", 0.4354, 0.6206, 0.8686], ["O", 0.3513, 0.174, 0.6512], ["Ge", 0.8623, 0.831, 0.679], ["Al", 0.4944, 0.1526, 0.678], ["O", 0.4807, 0.4736, 0.6514], ["Al", 0.8114, 0.1182, 0.8831], ["O", 0.286, 0.2745, 0.746], ["O", 0.5167, 0.4838, 0.9637], ["O", 0.8371, 0.147, 0.6522], ["O", 0.1883, 0.8217, 0.8156], ["O", 0.4596, 0.761, 0.9117], ["Al", 0.1947, 0.8792, 0.8551], ["O", 0.1817, 0.5676, 0.7939], ["O", 0.6643, 0.407, 0.8024], ["Ge", 0.3878, 0.7227, 0.6887], ["O", 0.1987, 0.5931, 0.8485], ["Al", 0.1788, 0.1346, 0.7746], ["O", 0.2274, 0.7351, 0.7001], ["O", 0.4691, 0.5859, 0.8029], ["O", 0.8488, 0.9832, 0.6938], ["O", 0.9618, 0.2972, 0.8108], ["Ge", 0.2701, 0.906, 0.7327], ["Al", 0.6811, 0.1889, 0.9421], ["Ge", 0.0578, 0.0112, 0.8839], ["O", 0.0363, 0.1932, 0.759], ["O", 0.4224, 0.9227, 0.7503], ["Al", 0.6091, 0.4305, 0.9378], ["O", 0.6481, 0.3203, 0.9651], ["Al", 0.272, 0.2086, 0.8339], ["O", 0.1686, 0.3123, 0.6499], ["Ge", 0.0774, 0.7067, 0.6753], ["O", 0.9056, 0.3063, 0.8888], ["O", 0.5773, 0.5177, 0.9074], ["Ge", 0.5834, 0.6537, 0.7277], ["Ge", 0.8314, 0.415, 0.8935], ["O", 0.9914, 0.8563, 0.8548], ["O", 0.8216, 0.6808, 0.9618], ["O", 0.541, 0.8822, 0.6982], ["Al", 0.3307, 0.3156, 0.6701], ["O", 0.5056, 0.1008, 0.8158], ["O", 0.9957, 0.9973, 0.6509], ["Ge", 0.1768, 0.5075, 0.9466], ["O", 0.1688, 0.3518, 0.9627], ["O", 0.4779, 0.8307, 0.8086], ["Al", 0.2901, 0.6866, 0.8844], ["O", 0.3382, 0.6706, 0.6514], ["O", 0.9058, 0.5702, 0.9146], ["Al", 0.688, 0.9905, 0.6746], ["O", 0.6636, 0.3132, 0.914], ["O", 0.1284, 0.7248, 0.7526], ["O", 0.4936, 0.3298, 0.696], ["O", 0.7208, 0.8212, 0.9106], ["O", 0.0794, 0.069, 0.8096], ["O", 0.149, 0.843, 0.958], ["O", 0.9862, 0.9911, 0.9635], ["Al", 0.1536, 0.0299, 0.9436], ["O", 0.3399, 0.2115, 0.7973], ["O", 0.0178, 0.5444, 0.6532], ["O", 0.5326, 0.0072, 0.9606]]}, "structure_after_r2scan": {"lattice_angstrom": [[9.228, 5.328, 0.0], [-9.228, 5.328, 0.0], [0.0, 0.0, 44.586]], "sites_fractional": [["Si", 0.0045, 0.5115, 0.616], ["Si", 0.1728, 0.8367, 0.6126], ["Si", 0.0013, 0.999, 0.6136], ["Si", 0.166, 0.3321, 0.6139], ["Si", 0.3363, 0.6676, 0.6146], ["Si", 0.3328, 0.1657, 0.6119], ["Si", 0.4938, 0.4933, 0.6154], ["Si", 0.6716, 0.8349, 0.616], ["Si", 0.5018, 0.0079, 0.6162], ["Si", 0.6692, 0.3403, 0.6156], ["Si", 0.8319, 0.6664, 0.6131], ["Si", 0.8337, 0.1641, 0.6166], ["C", 0.1709, 0.669, 0.6001], ["C", 0.3363, 0.0021, 0.5993], ["C", 0.1659, 0.166, 0.5994], ["C", 0.3321, 0.4999, 0.6004], ["C", 0.5038, 0.8381, 0.6028], ["C", 0.5007, 0.3327, 0.5998], ["C", 0.6632, 0.6646, 0.6015], ["C", 0.8352, 0.0008, 0.6004], ["C", 0.6706, 0.1709, 0.6023], ["C", 0.8363, 0.5031, 0.6004], ["C", 0.0013, 0.8329, 0.6004], ["C", 0.9989, 0.3368, 0.6032], ["Si", 0.1672, 0.6664, 0.558], ["Si", 0.3344, 0.0003, 0.5576], ["Si", 0.1662, 0.1664, 0.5576], ["Si", 0.3331, 0.4998, 0.5582], ["Si", 0.501, 0.8346, 0.5591], ["Si", 0.5004, 0.3334, 0.558], ["Si", 0.6653, 0.666, 0.5586], ["Si", 0.8333, 0.0002, 0.5583], ["Si", 0.6675, 0.1674, 0.559], ["Si", 0.8339, 0.5002, 0.5582], ["Si", 0.0, 0.8332, 0.5579], ["Si", 0.9992, 0.3341, 0.5591], ["C", 0.1667, 0.5, 0.5442], ["C", 0.3333, 0.8333, 0.5442], ["C", 0.1667, 1.0, 0.5442], ["C", 0.3333, 0.3333, 0.5442], ["C", 0.5, 0.6667, 0.5442], ["C", 0.5, 0.1667, 0.5442], ["C", 0.6667, 0.5, 0.5442], ["C", 0.8333, 0.8333, 0.5442], ["C", 0.6667, 1.0, 0.5442], ["C", 0.8333, 0.3333, 0.5442], ["C", 0.0, 0.6667, 0.5442], ["C", 0.0, 0.1667, 0.5442], ["Si", 0.1667, 0.5, 0.5017], ["Si", 0.3333, 0.8333, 0.5017], ["Si", 0.1667, 1.0, 0.5017], ["Si", 0.3333, 0.3333, 0.5017], ["Si", 0.5, 0.6667, 0.5017], ["Si", 0.5, 0.1667, 0.5017], ["Si", 0.6667, 0.5, 0.5017], ["Si", 0.8333, 0.8333, 0.5017], ["Si", 0.6667, 1.0, 0.5017], ["Si", 0.8333, 0.3333, 0.5017], ["Si", 0.0, 0.6667, 0.5017], ["Si", 0.0, 0.1667, 0.5017], ["C", 0.1667, 0.6667, 0.4876], ["C", 0.3333, 0.0, 0.4876], ["C", 0.1667, 0.1667, 0.4876], ["C", 0.3333, 0.5, 0.4876], ["C", 0.5, 0.8333, 0.4876], ["C", 0.5, 0.3333, 0.4876], ["C", 0.6667, 0.6667, 0.4876], ["C", 0.8333, 0.0, 0.4876], ["C", 0.6667, 0.1667, 0.4876], ["C", 0.8333, 0.5, 0.4876], ["C", 0.0, 0.8333, 0.4876], ["C", 0.0, 0.3333, 0.4876], ["Si", 0.1667, 0.6667, 0.4452], ["Si", 0.3333, 0.0, 0.4452], ["Si", 0.1667, 0.1667, 0.4452], ["Si", 0.3333, 0.5, 0.4452], ["Si", 0.5, 0.8333, 0.4452], ["Si", 0.5, 0.3333, 0.4452], ["Si", 0.6667, 0.6667, 0.4452], ["Si", 0.8333, 0.0, 0.4452], ["Si", 0.6667, 0.1667, 0.4452], ["Si", 0.8333, 0.5, 0.4452], ["Si", 0.0, 0.8333, 0.4452], ["Si", 0.0, 0.3333, 0.4452], ["C", 1.0, 0.5, 0.4312], ["C", 0.1667, 0.8333, 0.4312], ["C", 0.0, 0.0, 0.4312], ["C", 0.1667, 0.3333, 0.4312], ["C", 0.3333, 0.6667, 0.4312], ["C", 0.3333, 0.1667, 0.4312], ["C", 0.5, 0.5, 0.4312], ["C", 0.6667, 0.8333, 0.4312], ["C", 0.5, 1.0, 0.4312], ["C", 0.6667, 0.3333, 0.4312], ["C", 0.8333, 0.6667, 0.4312], ["C", 0.8333, 0.1667, 0.4312], ["Si", 1.0, 0.5, 0.3888], ["Si", 0.1667, 0.8333, 0.3888], ["Si", 0.0, 0.0, 0.3888], ["Si", 0.1667, 0.3333, 0.3888], ["Si", 0.3333, 0.6667, 0.3888], ["Si", 0.3333, 0.1667, 0.3888], ["Si", 0.5, 0.5, 0.3888], ["Si", 0.6667, 0.8333, 0.3888], ["Si", 0.5, 1.0, 0.3888], ["Si", 0.6667, 0.3333, 0.3888], ["Si", 0.8333, 0.6667, 0.3888], ["Si", 0.8333, 0.1667, 0.3888], ["C", 0.1667, 0.6667, 0.3746], ["C", 0.3333, 0.0, 0.3746], ["C", 0.1667, 0.1667, 0.3746], ["C", 0.3333, 0.5, 0.3746], ["C", 0.5, 0.8333, 0.3746], ["C", 0.5, 0.3333, 0.3746], ["C", 0.6667, 0.6667, 0.3746], ["C", 0.8333, 0.0, 0.3746], ["C", 0.6667, 0.1667, 0.3746], ["C", 0.8333, 0.5, 0.3746], ["C", 0.0, 0.8333, 0.3746], ["C", 0.0, 0.3333, 0.3746], ["H", 0.1667, 0.6667, 0.3506], ["H", 0.3333, 0.0, 0.3506], ["H", 0.1667, 0.1667, 0.3506], ["H", 0.3333, 0.5, 0.3506], ["H", 0.5, 0.8333, 0.3506], ["H", 0.5, 0.3333, 0.3506], ["H", 0.6667, 0.6667, 0.3506], ["H", 0.8333, 0.0, 0.3506], ["H", 0.6667, 0.1667, 0.3506], ["H", 0.8333, 0.5, 0.3506], ["H", 0.0, 0.8333, 0.3506], ["H", 0.0, 0.3333, 0.3506], ["Si", 0.002, 0.4997, 0.9998], ["Si", 0.1632, 0.8312, 0.9973], ["Si", 0.9954, 0.9989, 0.0009], ["Si", 0.1666, 0.3333, 0.0004], ["Si", 0.333, 0.6641, 0.0013], ["Si", 0.3299, 0.1626, 0.9996], ["Si", 0.5014, 0.4946, 0.9994], ["Si", 0.667, 0.8328, 0.0008], ["Si", 0.5021, 0.9983, 0.9991], ["Si", 0.6605, 0.3281, 0.0018], ["Si", 0.8304, 0.6669, 0.9991], ["Si", 0.8324, 0.1724, 0.9997], ["C", 0.1662, 0.6683, 0.0137], ["C", 0.3325, 0.9955, 0.0123], ["C", 0.1639, 0.1652, 0.0138], ["C", 0.3351, 0.4982, 0.0142], ["C", 0.4998, 0.832, 0.0136], ["C", 0.4955, 0.3283, 0.015], ["C", 0.6653, 0.6656, 0.0141], ["C", 0.8316, 0.0022, 0.0139], ["C", 0.6637, 0.1641, 0.015], ["C", 0.8323, 0.4991, 0.0125], ["C", 0.9992, 0.8324, 0.0135], ["C", 0.0006, 0.3341, 0.0145], ["Si", 0.1664, 0.6676, 0.0562], ["Si", 0.3332, 0.9987, 0.0556], ["Si", 0.1661, 0.1666, 0.0563], ["Si", 0.334, 0.4994, 0.0564], ["Si", 0.4999, 0.8332, 0.0564], ["Si", 0.4985, 0.332, 0.0567], ["Si", 0.6663, 0.6663, 0.0563], ["Si", 0.8332, 0.0007, 0.0563], ["Si", 0.6656, 0.1658, 0.0567], ["Si", 0.8335, 0.5002, 0.0559], ["Si", 0.0002, 0.8329, 0.056], ["Si", 0.0, 0.3334, 0.0565], ["C", 0.1667, 0.5, 0.0705], ["C", 0.3333, 0.8333, 0.0705], ["C", 0.1667, 1.0, 0.0705], ["C", 0.3333, 0.3333, 0.0705], ["C", 0.5, 0.6667, 0.0705], ["C", 0.5, 0.1667, 0.0705], ["C", 0.6667, 0.5, 0.0705], ["C", 0.8333, 0.8333, 0.0705], ["C", 0.6667, 1.0, 0.0705], ["C", 0.8333, 0.3333, 0.0705], ["C", 0.0, 0.6667, 0.0705], ["C", 0.0, 0.1667, 0.0705], ["Si", 0.1667, 0.5, 0.1129], ["Si", 0.3333, 0.8333, 0.1129], ["Si", 0.1667, 1.0, 0.1129], ["Si", 0.3333, 0.3333, 0.1129], ["Si", 0.5, 0.6667, 0.1129], ["Si", 0.5, 0.1667, 0.1129], ["Si", 0.6667, 0.5, 0.1129], ["Si", 0.8333, 0.8333, 0.1129], ["Si", 0.6667, 1.0, 0.1129], ["Si", 0.8333, 0.3333, 0.1129], ["Si", 0.0, 0.6667, 0.1129], ["Si", 0.0, 0.1667, 0.1129], ["C", 0.1667, 0.6667, 0.1271], ["C", 0.3333, 0.0, 0.1271], ["C", 0.1667, 0.1667, 0.1271], ["C", 0.3333, 0.5, 0.1271], ["C", 0.5, 0.8333, 0.1271], ["C", 0.5, 0.3333, 0.1271], ["C", 0.6667, 0.6667, 0.1271], ["C", 0.8333, 0.0, 0.1271], ["C", 0.6667, 0.1667, 0.1271], ["C", 0.8333, 0.5, 0.1271], ["C", 0.0, 0.8333, 0.1271], ["C", 0.0, 0.3333, 0.1271], ["Si", 0.1667, 0.6667, 0.1694], ["Si", 0.3333, 0.0, 0.1694], ["Si", 0.1667, 0.1667, 0.1694], ["Si", 0.3333, 0.5, 0.1694], ["Si", 0.5, 0.8333, 0.1694], ["Si", 0.5, 0.3333, 0.1694], ["Si", 0.6667, 0.6667, 0.1694], ["Si", 0.8333, 0.0, 0.1694], ["Si", 0.6667, 0.1667, 0.1694], ["Si", 0.8333, 0.5, 0.1694], ["Si", 0.0, 0.8333, 0.1694], ["Si", 0.0, 0.3333, 0.1694], ["C", 1.0, 0.5, 0.1834], ["C", 0.1667, 0.8333, 0.1834], ["C", 0.0, 0.0, 0.1834], ["C", 0.1667, 0.3333, 0.1834], ["C", 0.3333, 0.6667, 0.1834], ["C", 0.3333, 0.1667, 0.1834], ["C", 0.5, 0.5, 0.1834], ["C", 0.6667, 0.8333, 0.1834], ["C", 0.5, 1.0, 0.1834], ["C", 0.6667, 0.3333, 0.1834], ["C", 0.8333, 0.6667, 0.1834], ["C", 0.8333, 0.1667, 0.1834], ["Si", 1.0, 0.5, 0.2259], ["Si", 0.1667, 0.8333, 0.2259], ["Si", 0.0, 0.0, 0.2259], ["Si", 0.1667, 0.3333, 0.2259], ["Si", 0.3333, 0.6667, 0.2259], ["Si", 0.3333, 0.1667, 0.2259], ["Si", 0.5, 0.5, 0.2259], ["Si", 0.6667, 0.8333, 0.2259], ["Si", 0.5, 1.0, 0.2259], ["Si", 0.6667, 0.3333, 0.2259], ["Si", 0.8333, 0.6667, 0.2259], ["Si", 0.8333, 0.1667, 0.2259], ["C", 0.1667, 0.6667, 0.24], ["C", 0.3333, 0.0, 0.24], ["C", 0.1667, 0.1667, 0.24], ["C", 0.3333, 0.5, 0.24], ["C", 0.5, 0.8333, 0.24], ["C", 0.5, 0.3333, 0.24], ["C", 0.6667, 0.6667, 0.24], ["C", 0.8333, 0.0, 0.24], ["C", 0.6667, 0.1667, 0.24], ["C", 0.8333, 0.5, 0.24], ["C", 0.0, 0.8333, 0.24], ["C", 0.0, 0.3333, 0.24], ["H", 0.1667, 0.6667, 0.264], ["H", 0.3333, 0.0, 0.264], ["H", 0.1667, 0.1667, 0.264], ["H", 0.3333, 0.5, 0.264], ["H", 0.5, 0.8333, 0.264], ["H", 0.5, 0.3333, 0.264], ["H", 0.6667, 0.6667, 0.264], ["H", 0.8333, 0.0, 0.264], ["H", 0.6667, 0.1667, 0.264], ["H", 0.8333, 0.5, 0.264], ["H", 0.0, 0.8333, 0.264], ["H", 0.0, 0.3333, 0.264], ["O", 0.1949, 0.8494, 0.6491], ["Ge", 0.9123, 0.8535, 0.8205], ["O", 0.1842, 0.1111, 0.9103], ["O", 0.9132, 0.7217, 0.7968], ["O", 0.5272, 0.1865, 0.7535], ["O", 0.1753, 0.7677, 0.8926], ["O", 0.487, 0.3372, 0.8473], ["O", 0.9999, 0.7842, 0.6941], ["O", 0.4269, 0.5762, 0.7028], ["O", 0.1859, 0.5231, 0.9102], ["O", 0.5633, 0.4635, 0.7417], ["O", 0.682, 0.0462, 0.9161], ["O", 0.2353, 0.0436, 0.8589], ["Al", 0.5786, 0.8866, 0.9366], ["O", 0.7545, 0.8543, 0.8128], ["Ge", 0.5333, 0.953, 0.8356], ["O", 0.7257, 0.0875, 0.7726], ["O", 0.5017, 0.0325, 0.6526], ["Al", 0.1402, 0.41, 0.8286], ["O", 0.6766, 0.5955, 0.8432], ["O", 0.3689, 0.8393, 0.8569], ["Ge", 0.5607, 0.6536, 0.9004], ["O", 0.9387, 0.3624, 0.7551], ["O", 0.6745, 0.3669, 0.6513], ["Al", 0.0087, 0.1545, 0.6744], ["Ge", 0.6852, 0.4405, 0.8359], ["Al", 0.7475, 0.5059, 0.6784], ["O", 0.1799, 0.2066, 0.6963], ["O", 0.8296, 0.667, 0.6507], ["O", 0.8144, 0.4261, 0.8558], ["O", 0.6187, 0.7481, 0.7537], ["Al", 0.1233, 0.5191, 0.7609], ["Al", 0.2849, 0.6973, 0.8218], ["O", 0.2177, 0.4575, 0.74], ["Al", 0.5957, 0.0548, 0.7445], ["O", 0.9937, 0.2694, 0.7039], ["O", 0.2628, 0.3474, 0.8379], ["Ge", 0.4547, 0.2815, 0.7338], ["O", 0.1762, 0.9372, 0.7617], ["Al", 0.86, 0.3127, 0.7159], ["O", 0.3098, 0.1441, 0.9637], ["Ge", 0.4727, 0.5023, 0.8393], ["O", 0.8233, 0.1929, 0.9642], ["Al", 0.0856, 0.7779, 0.7853], ["O", 0.8325, 0.45, 0.7036], ["O", 0.6937, 0.8437, 0.6529], ["Ge", 0.9066, 0.2069, 0.7792], ["Al", 0.835, 0.8264, 0.9422], ["O", 0.6895, 0.0304, 0.8545], ["Ge", 0.1406, 0.2789, 0.7291], ["O", 0.9922, 0.8561, 0.9175], ["Al", 0.5148, 0.2058, 0.7944], ["O", 0.3288, 0.6567, 0.9645], ["O", 0.6782, 0.8407, 0.9634], ["Al", 0.5945, 0.7397, 0.7934], ["O", 0.7161, 0.6532, 0.698], ["O", 0.7048, 0.1309, 0.7114], ["O", 0.9378, 0.0522, 0.876], ["O", 0.3119, 0.9896, 0.7065], ["Al", 0.0486, 0.7239, 0.923], ["O", 0.0279, 0.5114, 0.9631], ["O", 0.4591, 0.6152, 0.8669], ["O", 0.324, 0.1588, 0.6491], ["Ge", 0.861, 0.8239, 0.6773], ["Al", 0.4037, 0.0896, 0.6755], ["O", 0.466, 0.4633, 0.6511], ["Al", 0.8067, 0.0988, 0.8849], ["O", 0.2799, 0.2305, 0.747], ["O", 0.5177, 0.4798, 0.9639], ["O", 0.8384, 0.1421, 0.6541], ["O", 0.1832, 0.7893, 0.818], ["O", 0.4569, 0.7442, 0.9119], ["Al", 0.1918, 0.8581, 0.8561], ["O", 0.1878, 0.5402, 0.7975], ["O", 0.6696, 0.3703, 0.8006], ["Ge", 0.3895, 0.706, 0.6877], ["O", 0.2025, 0.5678, 0.8517], ["Al", 0.176, 0.098, 0.7768], ["O", 0.2249, 0.7078, 0.7007], ["O", 0.4762, 0.5575, 0.8027], ["O", 0.8615, 0.9761, 0.6961], ["O", 0.9759, 0.2693, 0.8141], ["Ge", 0.2663, 0.8686, 0.7364], ["Al", 0.6776, 0.1774, 0.9423], ["Ge", 0.0566, 0.9938, 0.8842], ["O", 0.0342, 0.1609, 0.7603], ["O", 0.4293, 0.8971, 0.7505], ["Al", 0.598, 0.4131, 0.9379], ["O", 0.6424, 0.3099, 0.9651], ["Al", 0.3015, 0.2003, 0.8372], ["O", 0.1625, 0.3054, 0.6503], ["Ge", 0.0941, 0.7113, 0.675], ["O", 0.9006, 0.2856, 0.8926], ["O", 0.5688, 0.4991, 0.9073], ["Ge", 0.5804, 0.6221, 0.7264], ["Ge", 0.83, 0.3989, 0.8942], ["O", 0.9903, 0.8363, 0.8563], ["O", 0.8259, 0.6786, 0.9624], ["O", 0.5364, 0.8692, 0.6962], ["Al", 0.327, 0.3097, 0.6697], ["O", 0.4968, 0.0701, 0.8169], ["O", 0.9988, 0.9937, 0.651], ["Ge", 0.1777, 0.5008, 0.9476], ["O", 0.1687, 0.3458, 0.9635], ["O", 0.4761, 0.8018, 0.8099], ["Al", 0.2868, 0.6735, 0.8862], ["O", 0.3296, 0.6572, 0.6511], ["O", 0.9026, 0.5573, 0.9142], ["Al", 0.707, 0.9966, 0.6819], ["O", 0.6592, 0.2994, 0.9138], ["O", 0.1335, 0.6914, 0.7556], ["O", 0.46, 0.2692, 0.6945], ["O", 0.7235, 0.8047, 0.9106], ["O", 0.0629, 0.0196, 0.808], ["O", 0.1491, 0.8373, 0.9587], ["O", 0.9872, 0.9865, 0.9634], ["Al", 0.1547, 0.0192, 0.9439], ["O", 0.3396, 0.1846, 0.7991], ["O", 0.0132, 0.5488, 0.6529], ["O", 0.5275, 0.9992, 0.9615]]}, "definitions": "The barrier for holes is the channel's valence edge less the insulator's, and that for electrons is the insulator's conduction edge less the channel's. By our own rule, the glass's valence edge passes over one filled level for every 20 anions, which in oxides usually puts it 0.2 to 0.7 eV under the highest, and with nitrogen can put it further. Its conduction edge passes over up to as many empty levels that are spread over fewer than ten atoms.", "run_times": ["r²SCAN and HSE06 on the channel's crystal (8 atoms): 8 s on 16 vCPUs (Intel Xeon).", "melt, quench and vibrations of the glass with PET-MAD, 6 runs (116 atoms): 2,377 to 3,209 s each on 4 vCPUs (AMD EPYC).", "r²SCAN relaxation of the glass in the DFT code, 6 runs (116 atoms): 170 to 387 s each on 16 vCPUs (AMD EPYC, Intel Xeon).", "levels of the glass in the DFT code, once with HSE06 and twice with dielectric-dependent PBE0, 6 runs (116 atoms): 204 to 743 s each on 16 vCPUs (AMD EPYC, Intel Xeon).", "melt and quench of the insulator on the channel with PET-MAD, 10 runs (288 atoms): 1,035 to 1,558 s each on 16 vCPUs (AMD EPYC).", "r²SCAN relaxation of the stack in the DFT code, 10 runs (384 atoms): 183 to 391 s each on 16 vCPUs (AMD EPYC, Intel Xeon)."]}